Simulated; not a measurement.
{"formula": "C12H18", "space_group": "P-1", "property": "electric field gradients and quadrupole couplings", "method": {"name": "r²SCAN+rVV10", "program": "dft", "known_error": "In our tests on 74 crystals, 83 quadrupole couplings of various elements lay typically 10% from the measured ones, and within 25% four times in five, though small ones can be far off."}, "notes": ["The gradients are for atoms at rest. Vzz is the tensor's principal value of largest size. A coupling is the size of eQVzz/h, for the isotope's tabulated quadrupole moment Q (Stone, IAEA, INDC(NDS)-0833, 2021). A site's number counts its element's sites in the structure's order.", "Our tests had no ²H. Where water or a CH₃, NH₃ or NH₄ group turns, a measured coupling is an average, and can be far smaller.", "The remaining notes are on the crystal's structure and ground state.", "In a crystal of molecules, the gap in r²SCAN+rVV10 was typically 35 to 45% narrower than by G₀W₀ in our tests."], "caution": "Some of these results are doubtful; see the notes after them.", "structure": {"cell": {"a": 5.17, "b": 5.977, "c": 7.946, "alpha": 104.52, "beta": 100.06, "gamma": 101.01}, "sites": [["C", "2i", 0.0669, 0.118, 0.1841], ["C", "2i", 0.1201, 0.8156, 0.9326], ["C", "2i", 0.1518, 0.2557, 0.3798], ["C", "2i", 0.1816, 0.9296, 0.117], ["C", "2i", 0.2626, 0.6276, 0.8615], ["C", "2i", 0.3672, 0.8451, 0.242], ["H", "2i", 0.02, 0.1857, 0.4587], ["H", "2i", 0.1474, 0.4418, 0.3992], ["H", "2i", 0.1644, 0.4509, 0.8672], ["H", "2i", 0.271, 0.6114, 0.723], ["H", "2i", 0.3574, 0.2532, 0.4391], ["H", "2i", 0.324, 0.882, 0.3743], ["H", "2i", 0.3441, 0.6532, 0.1922], ["H", "2i", 0.4712, 0.6727, 0.9389], ["H", "2i", 0.4185, 0.0701, 0.7418]], "relaxed_in": "r²SCAN+rVV10", "starting_structure": "a measured one from the Crystallography Open Database"}, "values": {"sites": {"C1": {"Vzz_1e21_V_per_m2": 2.15, "asymmetry": 0.59}, "C2": {"Vzz_1e21_V_per_m2": 2.29, "asymmetry": 0.47}, "C3": {"Vzz_1e21_V_per_m2": -0.55, "asymmetry": 0.56}, "C4": {"Vzz_1e21_V_per_m2": 2.21, "asymmetry": 0.54}, "C5": {"Vzz_1e21_V_per_m2": 0.61, "asymmetry": 0.71}, "C6": {"Vzz_1e21_V_per_m2": 0.5, "asymmetry": 0.87}, "H1": {"Vzz_1e21_V_per_m2": 2.76, "asymmetry": 0.01, "Vzz_axis": "towards a neighbouring C", "isotope": "2H", "quadrupole_coupling_size_MHz": 0.191, "highest_NQR_line_MHz": 0.144}, "H2": {"Vzz_1e21_V_per_m2": 2.83, "asymmetry": 0.03, "Vzz_axis": "towards a neighbouring C", "isotope": "2H", "quadrupole_coupling_size_MHz": 0.195, "highest_NQR_line_MHz": 0.148}, "H3": {"Vzz_1e21_V_per_m2": 2.72, "asymmetry": 0.02, "Vzz_axis": "towards a neighbouring C", "isotope": "2H", "quadrupole_coupling_size_MHz": 0.188, "highest_NQR_line_MHz": 0.142}, "H4": {"Vzz_1e21_V_per_m2": 2.85, "asymmetry": 0.03, "Vzz_axis": "towards a neighbouring C", "isotope": "2H", "quadrupole_coupling_size_MHz": 0.197, "highest_NQR_line_MHz": 0.149}, "H5": {"Vzz_1e21_V_per_m2": 2.84, "asymmetry": 0.03, "Vzz_axis": "towards a neighbouring C", "isotope": "2H", "quadrupole_coupling_size_MHz": 0.196, "highest_NQR_line_MHz": 0.148}, "H6": {"Vzz_1e21_V_per_m2": 2.84, "asymmetry": 0.03, "Vzz_axis": "towards a neighbouring C", "isotope": "2H", "quadrupole_coupling_size_MHz": 0.196, "highest_NQR_line_MHz": 0.149}, "H7": {"Vzz_1e21_V_per_m2": 2.79, "asymmetry": 0.03, "Vzz_axis": "towards a neighbouring C", "isotope": "2H", "quadrupole_coupling_size_MHz": 0.193, "highest_NQR_line_MHz": 0.146}, "H8": {"Vzz_1e21_V_per_m2": 2.79, "asymmetry": 0.04, "Vzz_axis": "towards a neighbouring C", "isotope": "2H", "quadrupole_coupling_size_MHz": 0.193, "highest_NQR_line_MHz": 0.147}, "H9": {"Vzz_1e21_V_per_m2": 2.74, "asymmetry": 0.02, "Vzz_axis": "towards a neighbouring C", "isotope": "2H", "quadrupole_coupling_size_MHz": 0.189, "highest_NQR_line_MHz": 0.143}}}, "ground_state": {"method": "r²SCAN+rVV10", "program": "dft", "energy_above_hull_meV_per_atom": 66, "magnetic_order": "none"}, "notes_on_the_results": {"notes": ["Where the asymmetry is near 1, Vzz's sign and axis say little.", "The remaining notes are on the crystal's structure and ground state.", "Its volume ends 7% smaller than in the measured structure from which it began. The calculation leaves out thermal and zero-point expansion."]}, "run_times": {"this_property": ["r²SCAN+rVV10 single point with electric field gradients (30 atoms, 210 k-points): 9 s on 16 vCPUs (AMD EPYC)."]}}